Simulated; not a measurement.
{"material": "KTa₀.₇₅Nb₀.₂₅O₃/PbTiO₃ on KTa₀.₇₅Nb₀.₂₅O₃(001)", "family": "junctions of perovskite oxides", "design": {"substrate": "KTa0.75Nb0.25O3", "face": "001", "first": "KTa0.75Nb0.25O3", "second": "PbTiO3"}, "junction": "KTa₀.₇₅Nb₀.₂₅O₃/PbTiO₃ on KTa₀.₇₅Nb₀.₂₅O₃(001)", "structure": "perovskite", "substrate": "KTa₀.₇₅Nb₀.₂₅O₃", "face": "(001)", "method": {"program": "dft", "version": "0.2.0 for most permittivities and relaxations of superlattices", "settings": "PAW at 520 eV. Each layer is relaxed in r²SCAN as a strained bulk crystal. Its band edges are those of a dielectric-dependent hybrid, which is PBE0 with its share of exact exchange set once to the inverse of the layer's electronic permittivity in r²SCAN. r²SCAN adds the shifts from a finer k-mesh and from spin–orbit coupling. The potentials at the atoms of an r²SCAN superlattice line up the two layers, whose middles are held while the interfaces relax, and the barriers are the mean of its two interfaces'."}, "check_against_measurements": {"summary": "The barrier for holes was compared with five measured junctions (Schafranek et al., 2011; Treske et al., 2015; Baniecki et al., 2017; Kim et al., 2019; Hoffmann et al., 2026), which are too few for a verdict. Two of the five are photoemission values that their authors think 0.3 and 0.4 eV too small, and two more junctions were left out since laboratories disagree. Its mean error was 0.58 eV in a value, more than the measured values' mean size of 0.34 eV, and 0.43 eV in a change between two junctions, which beats predicting no change (0.73 eV) only through one of the five. Two barriers calculated as 1.1 eV were measured as 0.16 and 0.30 eV, and one calculated as −0.54 eV as 0.15 eV. HSE06, which hadn't been chosen beforehand, did better on the same five, with 0.37 eV in a value and 0.16 eV in a change. The barrier for electrons did worse than predicting no change, with a mean error of 1.2 eV on six junctions, whose values were derived from valence offsets and gaps, or from tunnelling fits that their authors call underestimates (Kim et al., 2017 and 2019; Cho et al., 2021). Alloys and the gaps are unchecked.", "properties": {"barrier for holes": {"bar": "missed, with too few cases, an error in a change of 0.43 eV, against a bar of 0.35 and 0.73 for predicting no change, and an error in a value of 0.58 eV, against a bar of 0.17", "least_change_taken_as_resolved": "0.75 eV"}}, "failed": {"barrier for electrons": "an error in a change of 0.83 eV, against a bar of 0.13 and 0.27 for predicting no change"}}, "warnings": "An alloy is one small ordered cell, the interfaces are undoped, and the atoms don't vibrate. Whether a layer could be grown, or would relax its strain, separate or take another structure, is untested. Each bulk layer keeps a centre of inversion, so a ferroelectric is calculated unpolarised. The superlattice's free planes can polarise. In five junctions with a titanate, barring their moves in the plane changed the r²SCAN line-up by up to 0.05 eV. Relaxed in the DFT code's r²SCAN, eleven alloys' lattice constants lay from 0.1% below to 0.8% above the interpolated ones, so an alloy's strains can be out by that much. Two B cations in equal amounts are in rock-salt order, whose gap may be far from a random alloy's. The layers share an AO plane at one interface and a BO₂ plane at the other, and the barriers are the mean of the two. Those planes leave no charge even where the cations' valences differ, so any electron gas is left out.", "definitions": "The barrier for electrons is the second layer's conduction edge less the first's, and that for holes is the first's valence edge less the second's. Of the four methods, the last is the result, and the only one that the check against measurements speaks of. The substrate only sets the lattice in the plane. Strain is positive under tension, against a lattice that in an alloy is interpolated linearly between calculated ones.", "barriers_from_the_first_layer_into_the_second_eV": {"r²SCAN": {"electrons": 0.092, "holes": -0.626}, "HSE06": {"electrons": 0.291, "holes": -0.931}, "dielectric-dependent hybrid": {"electrons": 0.033, "holes": -1.139}, "that hybrid with spin–orbit coupling": {"electrons": 0.046, "holes": -1.13}}, "calculated_alignment": "between straddling and staggered, as one barrier is under 0.1 eV", "layers": [{"material": "KTa₀.₇₅Nb₀.₂₅O₃", "is_an_ordered_model_of_an_alloy": true, "strains_along_the_cell_vectors_in_the_plane_percent": [0.0, 0.0], "principal_strains_in_the_plane_percent": [0.0, 0.0], "strain_along_the_growth_percent": -0.0, "mean_bonds_A": {"Ta–O": 1.995, "Nb–O": 1.997}, "mean_B_O_B_angles_degrees": {"in the plane": 180.0, "across the plane": 180.0}, "electronic_permittivity_r2scan": 5.11, "share_of_exact_exchange": 0.196, "orbitals_of_the_edges_r2scan": {"valence": {"O 2p": 1.0}, "conduction": {"Ta 5d": 0.439, "Nb 4d": 0.555}}, "gap_eV": {"r²SCAN": 2.296, "HSE06": 3.22, "dielectric-dependent hybrid": 3.5, "that hybrid with spin–orbit coupling": 3.45}, "structure_before_relaxing_A": {"symbols": ["O", "O", "O", "O", "O", "O", "O", "O", "O", "O", "O", "O", "Ta", "Ta", "Ta", "Nb", "K", "K", "K", "K"], "cell": [[5.645, 0.0, 0.0], [0.0, 5.645, 0.0], [0.0, 0.0, 7.983]], "positions": [[1.270125, 1.552375, -0.199581], [4.092625, 1.270125, 0.199581], [1.552375, 4.374875, -0.199581], [4.374875, 4.092625, 0.199581], [0.282242, 0.0, 1.99575], [2.540258, 2.8225, 1.99575], [1.270125, 1.552375, 4.191081], [4.092625, 1.270125, 3.791919], [1.552375, 4.374875, 4.191081], [4.374875, 4.092625, 3.791919], [-0.282242, 0.0, 5.98725], [3.104742, 2.8225, 5.98725], [0.0, 0.0, 0.0], [2.8225, 2.8225, 0.0], [0.0, 0.0, 3.9915], [2.8225, 2.8225, 3.9915], [2.8225, 0.0, 1.99575], [0.0, 2.8225, 1.99575], [2.8225, 0.0, 5.98725], [0.0, 2.8225, 5.98725]]}, "structure_after_relaxing_A": {"symbols": ["O", "O", "O", "O", "O", "O", "O", "O", "O", "O", "O", "O", "Ta", "Ta", "Ta", "Nb", "K", "K", "K", "K"], "cell": [[5.645, 0.0, 0.0], [0.0, 5.645, 0.0], [8.2e-05, 0.000202, 7.982771]], "positions": [[1.411265, 1.411433, 7.982654], [4.23375, 1.41106, 0.000147], [1.411332, 4.234142, 7.982624], [4.233817, 4.233769, 0.000117], [0.000167, -7.1e-05, 1.995655], [2.822331, 2.822448, 1.99424], [1.410139, 1.410206, 3.991533], [4.235041, 1.410151, 3.991252], [1.41004, 4.235051, 3.991519], [4.234943, 4.234996, 3.991238], [5.644915, 0.000273, 5.987116], [2.82275, 2.822755, 5.988531], [0.0, 0.0, 0.0], [2.8225, 2.8225, 0.0], [4.1e-05, 0.000101, 3.991386], [2.822541, 2.822601, 3.991386], [2.822458, -5.5e-05, 1.998887], [-1.6e-05, 2.822466, 1.998804], [2.822624, 0.000258, 5.983884], [9.8e-05, 2.822736, 5.983967]]}}, {"material": "PbTiO₃", "is_an_ordered_model_of_an_alloy": false, "strains_along_the_cell_vectors_in_the_plane_percent": [1.46, 1.46], "principal_strains_in_the_plane_percent": [1.46, 1.46], "strain_along_the_growth_percent": -1.23, "mean_bonds_A": {"Ti–O": 1.982}, "mean_B_O_B_angles_degrees": {"in the plane": 173.5, "across the plane": 171.3}, "electronic_permittivity_r2scan": 7.62, "share_of_exact_exchange": 0.131, "orbitals_of_the_edges_r2scan": {"valence": {"O 2p": 0.74, "Pb 6s": 0.259}, "conduction": {"Ti 3d": 0.998}}, "gap_eV": {"r²SCAN": 1.762, "HSE06": 2.58, "dielectric-dependent hybrid": 2.394, "that hybrid with spin–orbit coupling": 2.366}, "structure_before_relaxing_A": {"symbols": ["O", "O", "O", "O", "O", "O", "O", "O", "O", "O", "O", "O", "Ti", "Ti", "Ti", "Ti", "Pb", "Pb", "Pb", "Pb"], "cell": [[5.645, 0.0, 0.0], [0.0, 5.645, 0.0], [0.0, 0.0, 7.801057]], "positions": [[1.270125, 1.552375, -0.195019], [4.092625, 1.270125, 0.195019], [1.552375, 4.374875, -0.195019], [4.374875, 4.092625, 0.195019], [0.282261, 0.0, 1.950264], [2.540239, 2.8225, 1.950264], [1.270125, 1.552375, 4.095547], [4.092625, 1.270125, 3.70551], [1.552375, 4.374875, 4.095547], [4.374875, 4.092625, 3.70551], [-0.282261, 0.0, 5.850793], [3.104761, 2.8225, 5.850793], [0.0, 0.0, 0.0], [2.8225, 2.8225, 0.0], [0.0, 0.0, 3.900528], [2.8225, 2.8225, 3.900528], [2.8225, 0.0, 1.950264], [0.0, 2.8225, 1.950264], [2.8225, 0.0, 5.850793], [0.0, 2.8225, 5.850793]]}, "structure_after_relaxing_A": {"symbols": ["O", "O", "O", "O", "O", "O", "O", "O", "O", "O", "O", "O", "Ti", "Ti", "Ti", "Ti", "Pb", "Pb", "Pb", "Pb"], "cell": [[5.645, 0.0, 0.0], [0.0, 5.645, 0.0], [0.0, 0.0, 7.772174]], "positions": [[1.410941, 1.411529, 7.659503], [4.233441, 1.410971, 0.11267], [1.411559, 4.234029, 7.659503], [4.234059, 4.233471, 0.11267], [0.147304, -0.000263, 1.943043], [2.675196, 2.822237, 1.943043], [1.410941, 1.411529, 3.998757], [4.233441, 1.410971, 3.773416], [1.411559, 4.234029, 3.998757], [4.234059, 4.233471, 3.773416], [5.497696, 0.000263, 5.82913], [2.969804, 2.822763, 5.82913], [0.0, 0.0, 0.0], [2.8225, 2.8225, 0.0], [0.0, 0.0, 3.886087], [2.8225, 2.8225, 3.886087], [2.842456, 0.000634, 1.943043], [-0.019956, 2.823134, 1.943043], [2.802544, -0.000634, 5.82913], [0.019956, 2.821866, 5.82913]]}}], "superlattice": {"thicknesses_A": {"KTa₀.₇₅Nb₀.₂₅O₃": 22.0, "PbTiO₃": 25.3}, "atoms_held": [1, 3, 6, 8, 11, 14, 17, 20, 23, 26, 29, 31, 34, 36, 39, 42, 45, 48, 51, 53, 56, 59, 63, 66, 70, 73, 76, 79, 82, 85, 89, 92, 95, 98, 102, 105, 108, 111, 115, 118], "structure_before_relaxing_A": {"symbols": ["O", "O", "O", "O", "O", "O", "O", "O", "O", "O", "O", "O", "O", "O", "O", "O", "O", "O", "O", "O", "O", "O", "O", "O", "O", "O", "O", "O", "O", "O", "O", "O", "O", "Ta", "Ta", "Ta", "Ta", "Ta", "Ta", "Ta", "Ta", "Nb", "Nb", "Nb", "K", "K", "K", "K", "K", "K", "K", "K", "K", "K", "K", "O", "O", "O", "O", "O", "O", "O", "O", "O", "O", "O", "O", "O", "O", "O", "O", "O", "O", "O", "O", "O", "O", "O", "O", "O", "O", "O", "O", "O", "O", "O", "O", "O", "O", "O", "O", "O", "O", "O", "Ti", "Ti", "Ti", "Ti", "Ti", "Ti", "Ti", "Ti", "Ti", "Ti", "Ti", "Ti", "Ti", "Pb", "Pb", "Pb", "Pb", "Pb", "Pb", "Pb", "Pb", "Pb", "Pb", "Pb", "Pb", "Pb"], "cell": [[5.645, 0.0, 0.0], [0.0, 5.645, 0.0], [0.000226, 0.000556, 47.212186]], "positions": [[1.411409, 1.411786, 47.212069], [1.411265, 1.411433, 7.982654], [1.411347, 1.411635, 15.965425], [4.233832, 1.411262, 7.982918], [4.233914, 1.411464, 15.965689], [1.411476, 4.234495, 47.212039], [1.411332, 4.234142, 7.982624], [1.411414, 4.234344, 15.965395], [4.233899, 4.233971, 7.982888], [4.233981, 4.234173, 15.965659], [0.000167, 5.644929, 1.995655], [0.000249, 0.000131, 9.978426], [0.000331, 0.000333, 17.961197], [2.822331, 2.822448, 1.99424], [2.822413, 2.82265, 9.977011], [2.822495, 2.822852, 17.959782], [1.410139, 1.410206, 3.991533], [1.410221, 1.410408, 11.974304], [1.410303, 1.41061, 19.957075], [4.235041, 1.410151, 3.991252], [4.235123, 1.410353, 11.974023], [4.235205, 1.410555, 19.956794], [1.41004, 4.235051, 3.991519], [1.410122, 4.235253, 11.97429], [1.410204, 4.235455, 19.957061], [4.234943, 4.234996, 3.991238], [4.235025, 4.235198, 11.974009], [4.235107, 4.2354, 19.95678], [5.644915, 0.000273, 5.987116], [5.644997, 0.000475, 13.969887], [2.82275, 2.822755, 5.988531], [2.822832, 2.822957, 13.971302], [2.822914, 2.823159, 21.954073], [0.0, -0.0, -0.0], [8.2e-05, 0.000202, 7.982771], [0.000164, 0.000404, 15.965542], [2.822582, 2.822702, 7.982771], [2.822664, 2.822904, 15.965542], [4.1e-05, 0.000101, 3.991386], [0.000123, 0.000303, 11.974157], [0.000205, 0.000505, 19.956928], [2.822541, 2.822601, 3.991386], [2.822623, 2.822803, 11.974157], [2.822705, 2.823005, 19.956928], [2.822458, 5.644945, 1.998887], [2.82254, 0.000147, 9.981658], [2.822622, 0.000349, 17.964429], [5.644984, 2.822466, 1.998804], [6.6e-05, 2.822668, 9.981575], [0.000148, 2.82287, 17.964346], [2.822624, 0.000258, 5.983884], [2.822706, 0.00046, 13.966655], [9.8e-05, 2.822736, 5.983967], [0.00018, 2.822938, 13.966738], [0.000262, 2.82314, 21.949509], [1.411166, 1.412084, 23.782993], [1.411166, 1.412084, 31.555167], [1.411166, 1.412084, 39.327341], [4.233666, 1.411526, 24.008334], [4.233666, 1.411526, 31.780508], [4.233666, 1.411526, 39.552682], [4.233441, 1.410971, 0.11267], [1.411784, 4.234584, 23.782993], [1.411784, 4.234584, 31.555167], [1.411784, 4.234584, 39.327341], [4.234284, 4.234026, 24.008334], [4.234284, 4.234026, 31.780508], [4.234284, 4.234026, 39.552682], [4.234059, 4.233471, 0.11267], [0.147529, 5.645292, 25.838707], [0.147529, 5.645292, 33.610881], [0.147529, 5.645292, 41.383055], [2.675422, 2.822792, 25.838707], [2.675422, 2.822792, 33.610881], [2.675422, 2.822792, 41.383055], [1.411166, 1.412084, 27.894421], [1.411166, 1.412084, 35.666595], [1.411166, 1.412084, 43.438769], [4.233666, 1.411526, 27.66908], [4.233666, 1.411526, 35.441254], [4.233666, 1.411526, 43.213428], [1.411784, 4.234584, 27.894421], [1.411784, 4.234584, 35.666595], [1.411784, 4.234584, 43.438769], [4.234284, 4.234026, 27.66908], [4.234284, 4.234026, 35.441254], [4.234284, 4.234026, 43.213428], [5.497922, 0.000818, 21.95262], [5.497922, 0.000818, 29.724794], [5.497922, 0.000818, 37.496968], [5.497922, 0.000818, 45.269142], [2.97003, 2.823318, 29.724794], [2.97003, 2.823318, 37.496968], [2.97003, 2.823318, 45.269142], [0.000225, 0.000555, 23.895664], [0.000225, 0.000555, 31.667838], [0.000225, 0.000555, 39.440012], [2.822726, 2.823055, 23.895664], [2.822726, 2.823055, 31.667838], [2.822726, 2.823055, 39.440012], [2.8225, 2.8225, 0.0], [0.000225, 0.000555, 27.781751], [0.000225, 0.000555, 35.553925], [0.000225, 0.000555, 43.326099], [2.822726, 2.823055, 27.781751], [2.822726, 2.823055, 35.553925], [2.822725, 2.823055, 43.326099], [2.842682, 0.001189, 25.838707], [2.842682, 0.001189, 33.610881], [2.842682, 0.001189, 41.383055], [5.62527, 2.82369, 25.838707], [5.62527, 2.82369, 33.610881], [5.625269, 2.82369, 41.383055], [2.80277, 5.644922, 21.95262], [2.80277, 5.644922, 29.724794], [2.80277, 5.644922, 37.496968], [2.802769, 5.644922, 45.269142], [0.020181, 2.822422, 29.724794], [0.020181, 2.822422, 37.496968], [0.020181, 2.822422, 45.269142]]}, "structure_after_relaxing_A": {"symbols": ["O", "O", "O", "O", "O", "O", "O", "O", "O", "O", "O", "O", "O", "O", "O", "O", "O", "O", "O", "O", "O", "O", "O", "O", "O", "O", "O", "O", "O", "O", "O", "O", "O", "Ta", "Ta", "Ta", "Ta", "Ta", "Ta", "Ta", "Ta", "Nb", "Nb", "Nb", "K", "K", "K", "K", "K", "K", "K", "K", "K", "K", "K", "O", "O", "O", "O", "O", "O", "O", "O", "O", "O", "O", "O", "O", "O", "O", "O", "O", "O", "O", "O", "O", "O", "O", "O", "O", "O", "O", "O", "O", "O", "O", "O", "O", "O", "O", "O", "O", "O", "O", "Ti", "Ti", "Ti", "Ti", "Ti", "Ti", "Ti", "Ti", "Ti", "Ti", "Ti", "Ti", "Ti", "Pb", "Pb", "Pb", "Pb", "Pb", "Pb", "Pb", "Pb", "Pb", "Pb", "Pb", "Pb", "Pb"], "cell": [[5.645, 0.0, 0.0], [0.0, 5.645, 0.0], [0.000226, 0.000556, 47.212186]], "positions": [[1.468273, 1.408376, 47.207734], [1.411265, 1.411433, 7.982654], [1.408097, 1.405946, 15.957936], [4.233832, 1.411262, 7.982918], [4.231155, 1.400733, 15.960217], [1.467545, 4.233912, -0.003272], [1.411332, 4.234142, 7.982624], [1.413797, 4.22722, 15.957704], [4.233899, 4.233971, 7.982888], [4.235165, 4.222485, 15.96022], [0.037557, 5.644133, 2.023416], [0.000249, 0.000131, 9.978426], [0.001479, 5.626845, 17.947364], [2.823722, 2.821882, 2.012188], [2.822413, 2.82265, 9.977011], [2.815184, 2.805884, 17.949816], [1.42996, 1.407937, 4.009017], [1.410221, 1.410408, 11.974304], [1.419664, 1.367834, 19.949491], [4.259314, 1.406723, 4.000682], [4.235123, 1.410353, 11.974023], [4.223922, 1.372649, 19.933983], [1.429994, 4.236279, 4.009059], [1.410122, 4.235253, 11.97429], [1.403064, 4.203041, 19.942215], [4.259394, 4.237376, 4.000736], [4.235025, 4.235198, 11.974009], [4.233716, 4.205169, 19.93198], [0.010361, 5.644853, 5.996708], [5.644997, 0.000475, 13.969887], [2.831241, 2.822269, 5.996604], [2.822832, 2.822957, 13.971302], [2.832873, 2.712019, 21.910359], [5.551853, 0.000186, 0.08055], [8.2e-05, 0.000202, 7.982771], [-0.00027, 5.675524, 15.960755], [2.822582, 2.822702, 7.982771], [2.821633, 2.853628, 15.957204], [5.559305, 5.644737, 4.027618], [0.000123, 0.000303, 11.974157], [5.640886, 5.729337, 19.94753], [2.728359, 2.822267, 3.980888], [2.822623, 2.822803, 11.974157], [2.820336, 2.932267, 19.939142], [2.78695, -0.00075, 2.008267], [2.82254, 0.000147, 9.981658], [2.820972, 5.678956, 17.94273], [5.591189, 2.821925, 2.011024], [6.6e-05, 2.822668, 9.981575], [5.644082, 2.843516, 17.943994], [2.803597, 5.645103, 5.995727], [2.822706, 0.00046, 13.966655], [5.622496, 2.822407, 5.995443], [0.00018, 2.822938, 13.966738], [5.639891, 2.878742, 21.974427], [1.427892, 1.314265, 23.8566], [1.411166, 1.412084, 31.555167], [1.489851, 1.40528, 39.365363], [4.210232, 1.30854, 23.898755], [4.233666, 1.411526, 31.780508], [4.310897, 1.417376, 39.501875], [4.285537, 1.417829, 0.005447], [1.428683, 4.189357, 23.879371], [1.411784, 4.234584, 31.555167], [1.488045, 4.238189, 39.36449], [4.224631, 4.176836, 23.931985], [4.234284, 4.234026, 31.780508], [4.309368, 4.228846, 39.502525], [4.285693, 4.225753, 47.216823], [0.059697, 5.53834, 25.8332], [0.147529, 5.645292, 33.610881], [0.159967, 5.644484, 41.390878], [2.765209, 2.703421, 25.829883], [2.675422, 2.822792, 33.610881], [2.906153, 2.820785, 41.387469], [1.417792, 1.32709, 27.850806], [1.411166, 1.412084, 35.666595], [1.507181, 1.389411, 43.350813], [4.221819, 1.339446, 27.729151], [4.233666, 1.411526, 35.441254], [4.327953, 1.418728, 43.319742], [1.402308, 4.147054, 27.842683], [1.411784, 4.234584, 35.666595], [1.505317, 4.253428, 43.350753], [4.247526, 4.155266, 27.717068], [4.234284, 4.234026, 35.441254], [4.327017, 4.225386, 43.319622], [-0.017836, 5.620766, 21.909098], [5.529027, 5.55773, 29.723812], [5.497922, 0.000818, 37.496968], [0.113303, 5.64397, 45.277225], [2.937992, 2.742205, 29.723379], [2.97003, 2.823318, 37.496968], [2.94699, 2.820543, 45.2838], [5.638156, 0.130832, 23.880998], [0.000225, 0.000555, 31.667838], [5.501278, 0.000848, 39.434814], [2.812371, 3.007793, 23.897642], [2.822726, 2.823055, 31.667838], [2.703825, 2.823834, 39.435473], [2.681689, 2.823182, 0.087475], [-0.021436, 0.159713, 27.7815], [0.000225, 0.000555, 35.553925], [5.504481, 0.000629, 43.312551], [2.831613, 2.979148, 27.782729], [2.822726, 2.823055, 35.553925], [2.660154, 2.824404, 43.358692], [2.787344, 0.275375, 25.839046], [2.842682, 0.001189, 33.610881], [2.568494, 0.005034, 41.388383], [-0.009236, 3.104824, 25.818911], [5.62527, 2.82369, 33.610881], [5.360343, 2.82459, 41.384022], [2.812624, 0.24072, 22.099914], [2.797771, 0.200102, 29.732937], [2.80277, 5.644922, 37.496968], [2.592599, 0.005067, 45.263616], [0.012404, 3.023748, 29.72548], [0.020181, 2.822422, 37.496968], [5.364215, 2.824426, 45.276795]]}}, "run_times": ["r²SCAN relaxation of a strained layer in the DFT code, 4 runs (20 atoms): 24 to 46 s each on 16 vCPUs (AMD EPYC, Intel Xeon).", "r²SCAN bands and permittivity of a strained layer in the DFT code, 2 runs (20 atoms): 68 to 97 s each on 16 vCPUs (AMD EPYC).", "r²SCAN, HSE06, dielectric-dependent hybrid and spin–orbit levels of a strained layer in the DFT code, 2 runs (20 atoms): 131 to 164 s each on 16 vCPUs (AMD EPYC).", "r²SCAN relaxation of the superlattice (120 atoms): 436 s on 16 vCPUs (Intel Xeon).", "r²SCAN relaxation of the superlattice (120 atoms): 345 s on 16 vCPUs (AMD EPYC)."]}